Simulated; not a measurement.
{"formula": "CrMn3Co4", "space_group": "I4/mmm", "property": "optical response and colour of a metal", "method": {"name": "r²SCAN", "program": "dft", "known_error": "In our tests on 21 metals, its reflectance near 633 nm missed the measured one by 4 percentage points in the median, but by 19 to 28 in copper, TiN and AuAl₂, and in an earlier test by 38 in VN."}, "notes": ["The spectrum is that of independent particles, without local fields or spin–orbit coupling. The free electrons' damping isn't calculated, but taken as 0.1 eV. The transitions between bands are smeared by 0.1 eV, and their lifetimes, which would smooth peaks and dips, are left out.", "A reflectance is a flat surface's at normal incidence, and the colour is that of its mirror reflection in daylight. They and ε are means over polarisations. The film is free-standing and has that mean ε, and the sunlight is AM1.5G. The sphere is far smaller than the wavelength, and a value for a range is a mean over photon energy. The dip is the lowest clear local minimum from 390 to 750 nm, and its place is only rough.", "These are the figures of the magnetic order that is given, and can change much with that order. The plasma energy and colour can be far off if the moments are false.", "The lowest plasmon is taken as the first energy at which ε₁ rises through zero with an ε₂ under 2, or under 5 if that zero is sharp. The strongest peak of energy loss can lie far higher. Over 8 eV ε₁ often grazes zero, so the plasmon can be many eV wide, and another zero could have counted. Its energy hasn't been tested against measurement.", "The remaining notes are on the crystal's structure and ground state.", "r²SCAN puts the magnetic metals Cr, Fe and Co too low in energy beside many of their compounds, so one that has been made can seem unstable, most of all where that element is among its competing phases.", "r²SCAN can give a metal moments that are too large, or that the real one lacks, and can choose the wrong order.", "r²SCAN's large moments on Mn made several metals' volumes over 5% too large in our tests."], "values": {"unscreened_plasma_energy_of_free_electrons_eV": 2.95, "least_unscreened_plasma_energy_over_polarisations_eV": 2.34, "polarisation_of_plasmon_and_onset": "across c", "lowest_plasmon_eV": 15.25, "interband_onset_eV": null, "reflectance_percent": {"450 nm": 53, "550 nm": 56, "633 nm": 64, "650 nm": 64}, "permittivity_at_633_nm": {"ε1": -7.7, "ε2": 27}, "dip_in_reflectance": {"wavelength_nm": 510, "reflectance_percent": 51}, "interband_ε2": {"0.5 eV": 44, "0.75 eV": 57, "1 eV": 60, "1.25 eV": 52, "1.5 eV": 43, "2 eV": 25, "3 eV": 21, "5 eV": 7.9}, "plasmonic_quality_−ε1/ε2_at_633_nm": 0.29, "colour_CIELAB": {"L*": 80, "a*": 6, "b*": 4, "C*": 7}, "sunlight_absorbed_by_an_opaque_piece_percent": 38, "daylight_through_a_10_nm_film_percent": 22, "width_of_hyperbolic_range_eV": 0.0, "absorption_of_a_small_sphere_in_water_um2_per_um3": {"400 to 700 nm": 12, "700 to 1350 nm": 3.2}, "mean_interband_ε2_from_800_to_2500_nm": 53}, "structure": {"cell": {"a": 4.043, "c": 11.613}, "sites": [["Cr", "2a", 0, 0, 0], ["Mn", "2b", 0, 0, 0.5], ["Mn", "4e", 0, 0, 0.2512], ["Co", "8g", 0, 0.5, 0.1233]], "relaxed_in": "r²SCAN", "starting_structure": "a calculated one from the Alexandria database"}, "ground_state": {"method": "r²SCAN", "program": "dft", "energy_above_hull_meV_per_atom": 95, "magnetic_order": "ferrimagnetic"}, "notes_on_the_results": {"notes": ["The free electrons' plasma energy is 2.95 eV (3.2 across c and 2.3 along c). The plasmon is given for light polarised across c, where the crystal conducts best. That polarisation's ε₁ first rises through zero at 0.43 eV, but with an ε₂ of 59 that is too damped to count as a plasmon. The lowest zero that is sharp, or has little loss, is the plasmon at 15.25 eV.", "Up to 8 eV, the mean ε₂ of the transitions between bands has a local peak of 60 at 1.0 eV. For light polarised across c, the ε₂ of the transitions between bands is already over 1 at 0.3 eV, the lowest energy that is looked at, so no onset is given. A clear window, in which it stays under 1 just above the plasmon, is looked for only where the plasmon lies under 5 eV.", "At 633 nm, depending on the polarisation, it reflects 62% across c and 67% along c, a contrast of 5 points.", "The absorption of a small sphere of it in water has no strong, clear peak between 0.5 and 5 eV, but rises to 67 μm² per μm³ by 5 eV. The sphere's plasmon needs ε₁ near −3.5 and a small ε₂.", "From 1.34 eV to 1.50 eV, ε₁ is negative for one polarisation and positive for another, and that is the widest of several such stretches. But to count as hyperbolic it has to be larger in size than ε₂ in both, and no such range is 0.05 eV wide. Within that stretch it comes nearest at 1.39 eV, where ε is −5.3 + 50i across c and 4.8 + 53i along c."]}, "run_times": {"this_property": ["r²SCAN single point with independent-particle optics (8 atoms, 864 k-points, 144 bands, k·p interpolation between the k-points, spin-polarised): 4.5 min on 4 vCPUs (AMD EPYC)."]}}